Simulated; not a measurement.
{"formula": "K3CrH7", "space_group": "Fmm2", "property": "electric field gradients and quadrupole couplings", "method": {"name": "r²SCAN", "program": "dft", "known_error": "In our tests on 74 crystals, none a known magnet or with a U, 83 quadrupole couplings lay typically 10% from the measured ones, but small ones can be far off, and in four salts with nearly degenerate d orbitals Fe's Mössbauer splittings were mostly 1.6 to 3 times too large."}, "notes": ["The gradients are for atoms at rest. Vzz is the tensor's principal value of largest size. A coupling is the size of eQVzz/h, for the isotope's tabulated quadrupole moment Q (Stone, IAEA, INDC(NDS)-0833, 2021). A site's number counts its element's sites in the structure's order.", "The gradients are those of the magnetic state, whose order, uneven filling of the orbitals or slight distortion can give a site a gradient or an asymmetry that the structure's symmetry forbids. Where it makes a site's atoms differ, the largest is given. An NQR line leaves out the hyperfine field of that order, which would split it.", "Our tests had no ²H.", "The remaining notes are on the crystal's structure and ground state.", "r²SCAN can choose the wrong magnetic order, or give one to a crystal that really has none."], "caution": "The crystal's structure or ground state is in some doubt; see the notes after the results.", "structure": {"cell": {"a": 8.422, "b": 8.732, "c": 8.203}, "sites": [["K", "4a", 0, 0, 0], ["K", "8b", 0.25, 0.25, 0.2345], ["Cr", "4a", 0, 0, 0.4777], ["H", "4a", 0, 0, 0.6836], ["H", "8c", 0, 0.2008, 0.4773], ["H", "8d", 0.1105, 0, 0.3129], ["H", "8d", 0.1912, 0, 0.5335]], "relaxed_in": "r²SCAN", "starting_structure": "a calculated one from the Alexandria database"}, "values": {"sites": {"K1": {"Vzz_1e21_V_per_m2": -0.59, "asymmetry": 0.27, "Vzz_axis": "along c (towards a neighbouring H)", "isotope": "39K", "quadrupole_coupling_size_MHz": 0.856, "highest_NQR_line_MHz": 0.433}, "K2": {"Vzz_1e21_V_per_m2": -1.65, "asymmetry": 0.16, "Vzz_axis": "at 21° to the line to its nearest atom, an H", "isotope": "39K", "quadrupole_coupling_size_MHz": 2.4, "highest_NQR_line_MHz": 1.2}, "Cr": {"Vzz_1e21_V_per_m2": 4.03, "asymmetry": 0.1, "isotope": "53Cr", "quadrupole_coupling_size_MHz": 14.6, "highest_NQR_line_MHz": 7.32}, "H1": {"Vzz_1e21_V_per_m2": 0.89, "asymmetry": 0.15, "isotope": "2H", "quadrupole_coupling_size_MHz": 0.061, "highest_NQR_line_MHz": 0.048}, "H2": {"Vzz_1e21_V_per_m2": 0.72, "asymmetry": 0.01, "isotope": "2H", "quadrupole_coupling_size_MHz": 0.05, "highest_NQR_line_MHz": 0.037}, "H3": {"Vzz_1e21_V_per_m2": 0.93, "asymmetry": 0.31, "isotope": "2H", "quadrupole_coupling_size_MHz": 0.064, "highest_NQR_line_MHz": 0.053}, "H4": {"Vzz_1e21_V_per_m2": 0.9, "asymmetry": 0.21, "isotope": "2H", "quadrupole_coupling_size_MHz": 0.062, "highest_NQR_line_MHz": 0.05}}}, "ground_state": {"method": "r²SCAN", "program": "dft", "energy_above_hull_meV_per_atom": 29, "magnetic_order": "antiferromagnetic"}, "notes_on_the_results": {"notes": ["The remaining notes are on the crystal's structure and ground state.", "Without a U, the gap in r²SCAN of a compound with moments on an open d shell can be several times too narrow."]}, "run_times": {"this_property": ["r²SCAN single point with electric field gradients (22 atoms, 144 k-points, spin-polarised): 44 s on 16 vCPUs (Intel Xeon)."]}}